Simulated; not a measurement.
{"series": "Ions by the loss of F from MF3, in the gas", "what_changes": "the central atom, M", "about": "These values are gathered from the members' own records, and the series may have further members that aren't given here. A pair of members is compared in the methods that have both. The methods disagree on it if two put it in opposite orders, each by more than any stated margin, and it's otherwise too close to tell if one is within that margin. Signs are counted likewise. A percentage is null where the mean size is within the margin. Agreement between methods doesn't show that they're right.", "quantities": [{"quantity": "the threshold at 0 K of dissociative attachment, with the electron on what is lost, in eV", "methods_and_checks": ["A threshold is the least energy that an electron has to bring for the parts at rest, with no barrier or resonance calculated, and a negative one means that the step gives out energy. Single points in PySCF, in a triple-zeta basis with diffuse functions (quadruple zeta for CCSD(T)), on ωB97X-D3(BJ) structures, with a shared spin–orbit shift and, unless the value is vertical, zero-point energy. A member may never have been made. Each ion has the lowest form that any start reached. Other isomers weren't searched for, and may lie lower. Thresholds of attachment aren't checked against measurements."], "members": [{"member": "e⁻ + ScF3 → ScF2 + F⁻", "ωB97M-V": 3.44, "PBE0-D3(BJ)": 3.42, "r²SCAN-D4": 3.49, "B2GP-PLYP-D3(BJ)": 3.44, "CCSD(T)": 3.58}, {"member": "e⁻ + YF3 → YF2 + F⁻", "ωB97M-V": 3.38, "PBE0-D3(BJ)": 3.29, "r²SCAN-D4": 3.35, "B2GP-PLYP-D3(BJ)": 3.28, "CCSD(T)": 3.36}, {"member": "e⁻ + LaF3 → LaF2 + F⁻", "ωB97M-V": 3.4, "PBE0-D3(BJ)": 3.29, "r²SCAN-D4": 3.33, "B2GP-PLYP-D3(BJ)": 3.26, "CCSD(T)": 3.32}, {"member": "e⁻ + LuF3 → LuF2 + F⁻", "ωB97M-V": 3.15, "PBE0-D3(BJ)": 3.04, "r²SCAN-D4": 3.14, "B2GP-PLYP-D3(BJ)": 3.06, "CCSD(T)": 3.13}, {"member": "e⁻ + TiF3 → TiF2 + F⁻", "ωB97M-V": 2.95, "PBE0-D3(BJ)": 2.99, "r²SCAN-D4": 3.17, "B2GP-PLYP-D3(BJ)": 2.96, "CCSD(T)": 3.13}, {"member": "e⁻ + ZrF3 → ZrF2 + F⁻", "note": "The singlet of ZrF2 lies too close to its triplet to be sure of its spin.", "ωB97M-V": 3.6, "PBE0-D3(BJ)": 3.55, "r²SCAN-D4": 3.62, "B2GP-PLYP-D3(BJ)": 3.58, "CCSD(T)": 3.63}, {"member": "e⁻ + HfF3 → HfF2 + F⁻", "ωB97M-V": 3.24, "PBE0-D3(BJ)": 3.53, "r²SCAN-D4": 3.67, "B2GP-PLYP-D3(BJ)": 3.34, "CCSD(T)": 3.2}, {"member": "e⁻ + VF3 → VF2 + F⁻", "ωB97M-V": 1.8, "PBE0-D3(BJ)": 1.83, "r²SCAN-D4": 2.09, "B2GP-PLYP-D3(BJ)": 1.72, "CCSD(T)": 1.89}, {"member": "e⁻ + NbF3 → NbF2 + F⁻", "note": "The singlet of NbF3 lies too close to its triplet to be sure of its spin.", "ωB97M-V": 2.39, "PBE0-D3(BJ)": 2.36, "r²SCAN-D4": 2.46, "B2GP-PLYP-D3(BJ)": 2.32, "CCSD(T)": 2.32}, {"member": "e⁻ + TaF3 → TaF2 + F⁻", "note": "The methods disagree on the spin of TaF2: the doublet is lower in ωB97M-V, by up to 0.05 eV. The relaxed TaF2 is taken as the quartet in every method.", "ωB97M-V": 3.37, "PBE0-D3(BJ)": 3.1, "r²SCAN-D4": 3.19, "B2GP-PLYP-D3(BJ)": 3.25, "CCSD(T)": 3.25}, {"member": "e⁻ + CrF3 → CrF2 + F⁻", "ωB97M-V": 1.24, "PBE0-D3(BJ)": 1.34, "r²SCAN-D4": 1.57, "B2GP-PLYP-D3(BJ)": 1.18, "CCSD(T)": 1.35}, {"member": "e⁻ + MoF3 → MoF2 + F⁻", "ωB97M-V": 2.11, "PBE0-D3(BJ)": 2.11, "r²SCAN-D4": 2.19, "B2GP-PLYP-D3(BJ)": 2.07, "CCSD(T)": 2.07}, {"member": "e⁻ + WF3 → WF2 + F⁻", "note": "The methods disagree on the spin of WF2: the singlet is lower in r²SCAN-D4, by up to 0.13 eV. The relaxed WF2 is taken as the triplet in every method. The methods disagree on the spin of WF2: the quintet is lower in r²SCAN-D4, by up to 0.09 eV. The relaxed WF2 is taken as the triplet in every method. Its own record has more doubts.", "ωB97M-V": 1.77, "PBE0-D3(BJ)": 2.2, "r²SCAN-D4": 2.46, "B2GP-PLYP-D3(BJ)": 1.86, "CCSD(T)": 1.87}, {"member": "e⁻ + MnF3 → MnF2 + F⁻", "ωB97M-V": -0.19, "PBE0-D3(BJ)": -0.12, "r²SCAN-D4": 0.32, "B2GP-PLYP-D3(BJ)": -0.43, "CCSD(T)": -0.29}, {"member": "e⁻ + ReF3 → ReF2 + F⁻", "ωB97M-V": 1.49, "PBE0-D3(BJ)": 1.31, "r²SCAN-D4": 1.61, "B2GP-PLYP-D3(BJ)": 1.35, "CCSD(T)": 1.15}, {"member": "e⁻ + FeF3 → FeF2 + F⁻", "note": "ωB97M-V is 0.36 eV from CCSD(T) for this value, so the main value is unsure.", "ωB97M-V": 0.03, "PBE0-D3(BJ)": 0.22, "r²SCAN-D4": 0.65, "B2GP-PLYP-D3(BJ)": 0.01, "CCSD(T)": 0.39}, {"member": "e⁻ + RuF3 → RuF2 + F⁻", "ωB97M-V": -0.14, "PBE0-D3(BJ)": -0.05, "r²SCAN-D4": 0.2, "B2GP-PLYP-D3(BJ)": -0.25, "CCSD(T)": -0.24}, {"member": "e⁻ + OsF3 → OsF2 + F⁻", "ωB97M-V": 0.46, "PBE0-D3(BJ)": 0.51, "r²SCAN-D4": 0.85, "B2GP-PLYP-D3(BJ)": 0.38, "CCSD(T)": 0.35}, {"member": "e⁻ + CoF3 → CoF2 + F⁻", "ωB97M-V": -0.43, "PBE0-D3(BJ)": -0.22, "r²SCAN-D4": 0.39, "B2GP-PLYP-D3(BJ)": -0.58, "CCSD(T)": -0.22}, {"member": "e⁻ + RhF3 → RhF2 + F⁻", "ωB97M-V": -0.94, "PBE0-D3(BJ)": -0.7, "r²SCAN-D4": -0.19, "B2GP-PLYP-D3(BJ)": -0.89, "CCSD(T)": -0.83}, {"member": "e⁻ + IrF3 → IrF2 + F⁻", "ωB97M-V": -0.35, "PBE0-D3(BJ)": -0.14, "r²SCAN-D4": 0.35, "B2GP-PLYP-D3(BJ)": -0.31, "CCSD(T)": -0.27}, {"member": "e⁻ + NiF3 → NiF2 + F⁻", "note": "In B2GP-PLYP-D3(BJ), NiF3 slid away from the electronic state that it started in.", "ωB97M-V": -1.54, "PBE0-D3(BJ)": -1.28, "r²SCAN-D4": -0.78, "B2GP-PLYP-D3(BJ)": -1.76, "CCSD(T)": -1.59}, {"member": "e⁻ + PdF3 → PdF2 + F⁻", "note": "The singlet of PdF2 lies too close to its triplet to be sure of its spin.", "ωB97M-V": -1.58, "PBE0-D3(BJ)": -1.37, "r²SCAN-D4": -0.9, "B2GP-PLYP-D3(BJ)": -1.5, "CCSD(T)": -1.46}, {"member": "e⁻ + PtF3 → PtF2 + F⁻", "ωB97M-V": -1.05, "PBE0-D3(BJ)": -0.96, "r²SCAN-D4": -0.85, "B2GP-PLYP-D3(BJ)": -1.16, "CCSD(T)": -1.17}, {"member": "e⁻ + AuF3 → AuF2 + F⁻", "note": "In B2GP-PLYP-D3(BJ), AuF2 slid away from the electronic state that it started in.", "ωB97M-V": -1.6, "PBE0-D3(BJ)": -1.53, "r²SCAN-D4": -1.45, "B2GP-PLYP-D3(BJ)": -1.6, "CCSD(T)": -1.44}, {"member": "e⁻ + BF3 → BF2 + F⁻", "ωB97M-V": 4.0, "PBE0-D3(BJ)": 3.89, "r²SCAN-D4": 3.84, "B2GP-PLYP-D3(BJ)": 3.89, "CCSD(T)": 3.98}, {"member": "e⁻ + AlF3 → AlF2 + F⁻", "ωB97M-V": 3.31, "PBE0-D3(BJ)": 3.14, "r²SCAN-D4": 3.2, "B2GP-PLYP-D3(BJ)": 3.23, "CCSD(T)": 3.35}, {"member": "e⁻ + GaF3 → GaF2 + F⁻", "ωB97M-V": 1.74, "PBE0-D3(BJ)": 1.73, "r²SCAN-D4": 1.75, "B2GP-PLYP-D3(BJ)": 1.78, "CCSD(T)": 1.91}, {"member": "e⁻ + InF3 → InF2 + F⁻", "ωB97M-V": 1.02, "PBE0-D3(BJ)": 0.96, "r²SCAN-D4": 0.99, "B2GP-PLYP-D3(BJ)": 0.95, "CCSD(T)": 1.09}, {"member": "e⁻ + CF3 → CF2 + F⁻", "ωB97M-V": 0.2, "PBE0-D3(BJ)": 0.64, "r²SCAN-D4": 0.69, "B2GP-PLYP-D3(BJ)": 0.31, "CCSD(T)": 0.2}, {"member": "e⁻ + SiF3 → SiF2 + F⁻", "ωB97M-V": 0.94, "PBE0-D3(BJ)": 1.29, "r²SCAN-D4": 1.5, "B2GP-PLYP-D3(BJ)": 1.16, "CCSD(T)": 1.16}, {"member": "e⁻ + GeF3 → GeF2 + F⁻", "ωB97M-V": -0.57, "PBE0-D3(BJ)": -0.37, "r²SCAN-D4": -0.23, "B2GP-PLYP-D3(BJ)": -0.5, "CCSD(T)": -0.48}, {"member": "e⁻ + SnF3 → SnF2 + F⁻", "ωB97M-V": -0.77, "PBE0-D3(BJ)": -0.66, "r²SCAN-D4": -0.5, "B2GP-PLYP-D3(BJ)": -0.88, "CCSD(T)": -0.78}, {"member": "e⁻ + PbF3 → PbF2 + F⁻", "ωB97M-V": -1.89, "PBE0-D3(BJ)": -1.75, "r²SCAN-D4": -1.57, "B2GP-PLYP-D3(BJ)": -2.07, "CCSD(T)": -2.03}, {"member": "e⁻ + PF3 → PF2 + F⁻", "ωB97M-V": 2.32, "PBE0-D3(BJ)": 2.2, "r²SCAN-D4": 2.23, "B2GP-PLYP-D3(BJ)": 2.17, "CCSD(T)": 2.3}, {"member": "e⁻ + AsF3 → AsF2 + F⁻", "ωB97M-V": 1.62, "PBE0-D3(BJ)": 1.61, "r²SCAN-D4": 1.67, "B2GP-PLYP-D3(BJ)": 1.57, "CCSD(T)": 1.69}, {"member": "e⁻ + SbF3 → SbF2 + F⁻", "ωB97M-V": 1.6, "PBE0-D3(BJ)": 1.6, "r²SCAN-D4": 1.69, "B2GP-PLYP-D3(BJ)": 1.58, "CCSD(T)": 1.71}, {"member": "e⁻ + BiF3 → BiF2 + F⁻", "ωB97M-V": 1.04, "PBE0-D3(BJ)": 1.08, "r²SCAN-D4": 1.17, "B2GP-PLYP-D3(BJ)": 1.03, "CCSD(T)": 1.12}, {"member": "e⁻ + SF3 → SF2 + F⁻", "ωB97M-V": -0.88, "PBE0-D3(BJ)": -0.62, "r²SCAN-D4": -0.41, "B2GP-PLYP-D3(BJ)": -0.93, "CCSD(T)": -1.01}, {"member": "e⁻ + SeF3 → SeF2 + F⁻", "ωB97M-V": -0.68, "PBE0-D3(BJ)": -0.47, "r²SCAN-D4": -0.28, "B2GP-PLYP-D3(BJ)": -0.7, "CCSD(T)": -0.75}, {"member": "e⁻ + TeF3 → TeF2 + F⁻", "ωB97M-V": -0.12, "PBE0-D3(BJ)": 0.04, "r²SCAN-D4": 0.24, "B2GP-PLYP-D3(BJ)": -0.12, "CCSD(T)": -0.11}, {"member": "e⁻ + ClF3 → ClF2 + F⁻", "ωB97M-V": -1.32, "PBE0-D3(BJ)": -1.33, "r²SCAN-D4": -1.33, "B2GP-PLYP-D3(BJ)": -1.5, "CCSD(T)": -1.39}, {"member": "e⁻ + BrF3 → BrF2 + F⁻", "ωB97M-V": -1.0, "PBE0-D3(BJ)": -0.97, "r²SCAN-D4": -0.96, "B2GP-PLYP-D3(BJ)": -1.12, "CCSD(T)": -0.95}, {"member": "e⁻ + IF3 → IF2 + F⁻", "ωB97M-V": -0.37, "PBE0-D3(BJ)": -0.35, "r²SCAN-D4": -0.31, "B2GP-PLYP-D3(BJ)": -0.46, "CCSD(T)": -0.25}, {"member": "e⁻ + XeF3 → XeF2 + F⁻", "ωB97M-V": -3.15, "PBE0-D3(BJ)": -2.93, "r²SCAN-D4": -2.78, "B2GP-PLYP-D3(BJ)": -3.37, "CCSD(T)": -3.32}], "agreement": {"margin": 0.05, "all methods": {"on_each_member's_sign": {"agree": 39, "disagree": 5, "too_close_to_tell": 1}, "on_each_pair's_order": {"agree": 916, "disagree": 39, "too_close_to_tell": 35}}, "PBE0-D3(BJ) against ωB97M-V": {"on_each_member's_sign": {"agree": 42, "disagree": 0, "too_close_to_tell": 3}, "on_each_pair's_order": {"agree": 953, "disagree": 10, "too_close_to_tell": 27}, "mean_difference": 0.0758, "mean_absolute_difference_as_percent_of_the_mean_size": 8.2, "mean_absolute_difference_in_changes_between_members_as_percent_of_their_mean_size": 8.5}, "r²SCAN-D4 against ωB97M-V": {"on_each_member's_sign": {"agree": 39, "disagree": 5, "too_close_to_tell": 1}, "on_each_pair's_order": {"agree": 933, "disagree": 27, "too_close_to_tell": 30}, "mean_difference": 0.255, "mean_absolute_difference_as_percent_of_the_mean_size": 17.3, "mean_absolute_difference_in_changes_between_members_as_percent_of_their_mean_size": 14.8}, "B2GP-PLYP-D3(BJ) against ωB97M-V": {"on_each_member's_sign": {"agree": 44, "disagree": 0, "too_close_to_tell": 1}, "on_each_pair's_order": {"agree": 956, "disagree": 10, "too_close_to_tell": 24}, "mean_difference": -0.0542, "mean_absolute_difference_as_percent_of_the_mean_size": 5.5, "mean_absolute_difference_in_changes_between_members_as_percent_of_their_mean_size": 5.1}, "CCSD(T) against ωB97M-V": {"on_each_member's_sign": {"agree": 44, "disagree": 0, "too_close_to_tell": 1}, "on_each_pair's_order": {"agree": 947, "disagree": 8, "too_close_to_tell": 35}, "mean_difference": 0.0196, "mean_absolute_difference_as_percent_of_the_mean_size": 6.1, "mean_absolute_difference_in_changes_between_members_as_percent_of_their_mean_size": 6.6}}}, {"quantity": "the threshold at 0 K of dissociative ionisation, in eV", "methods_and_checks": ["A threshold is the least energy that an electron has to bring for the parts at rest, with no barrier or resonance calculated, and a negative one means that the step gives out energy. Single points in PySCF, in a triple-zeta basis with diffuse functions (quadruple zeta for CCSD(T)), on ωB97X-D3(BJ) structures, with a shared spin–orbit shift and, unless the value is vertical, zero-point energy. A member may never have been made. Each ion has the lowest form that any start reached. Other isomers weren't searched for, and may lie lower. The check that follows covers only the members that are marked as within it. On 16 measured thresholds of dissociative ionisation (of halomethanes, three hydrides and three carbonyls), ωB97M-V is off by a mean of 0.25 eV (2.1%), which passes the limit of 3% that was set beforehand, as do its trends."], "members": [{"member": "e⁻ + ScF3 → ScF2⁺ + F + 2 e⁻", "ωB97M-V": 13.75, "PBE0-D3(BJ)": 13.66, "r²SCAN-D4": 13.69, "B2GP-PLYP-D3(BJ)": 13.84, "CCSD(T)": 13.95}, {"member": "e⁻ + YF3 → YF2⁺ + F + 2 e⁻", "ωB97M-V": 13.12, "PBE0-D3(BJ)": 13.0, "r²SCAN-D4": 13.05, "B2GP-PLYP-D3(BJ)": 13.15, "CCSD(T)": 13.2}, {"member": "e⁻ + LaF3 → LaF2⁺ + F + 2 e⁻", "ωB97M-V": 12.29, "PBE0-D3(BJ)": 12.2, "r²SCAN-D4": 12.26, "B2GP-PLYP-D3(BJ)": 12.31, "CCSD(T)": 12.29}, {"member": "e⁻ + LuF3 → LuF2⁺ + F + 2 e⁻", "ωB97M-V": 13.43, "PBE0-D3(BJ)": 13.3, "r²SCAN-D4": 13.42, "B2GP-PLYP-D3(BJ)": 13.43, "CCSD(T)": 13.41}, {"member": "e⁻ + TiF3 → TiF2⁺ + F + 2 e⁻", "ωB97M-V": 14.13, "PBE0-D3(BJ)": 14.1, "r²SCAN-D4": 14.33, "B2GP-PLYP-D3(BJ)": 14.2, "CCSD(T)": 14.35}, {"member": "e⁻ + HfF3 → HfF2⁺ + F + 2 e⁻", "ωB97M-V": 14.35, "PBE0-D3(BJ)": 14.27, "r²SCAN-D4": 14.44, "B2GP-PLYP-D3(BJ)": 14.38, "CCSD(T)": 14.41}, {"member": "e⁻ + NbF3 → NbF2⁺ + F + 2 e⁻", "note": "The singlet of NbF3 lies too close to its triplet to be sure of its spin.", "ωB97M-V": 13.65, "PBE0-D3(BJ)": 13.69, "r²SCAN-D4": 14.03, "B2GP-PLYP-D3(BJ)": 13.76, "CCSD(T)": 13.82}, {"member": "e⁻ + TaF3 → TaF2⁺ + F + 2 e⁻", "ωB97M-V": 14.69, "PBE0-D3(BJ)": 14.42, "r²SCAN-D4": 14.5, "B2GP-PLYP-D3(BJ)": 14.64, "CCSD(T)": 14.71}, {"member": "e⁻ + CrF3 → CrF2⁺ + F + 2 e⁻", "ωB97M-V": 14.32, "PBE0-D3(BJ)": 14.31, "r²SCAN-D4": 14.49, "B2GP-PLYP-D3(BJ)": 14.35, "CCSD(T)": 14.52}, {"member": "e⁻ + MoF3 → MoF2⁺ + F + 2 e⁻", "ωB97M-V": 14.12, "PBE0-D3(BJ)": 14.11, "r²SCAN-D4": 14.36, "B2GP-PLYP-D3(BJ)": 14.18, "CCSD(T)": 14.26}, {"member": "e⁻ + WF3 → WF2⁺ + F + 2 e⁻", "note": "The doublet of WF3 lies too close to its quartet to be sure of its spin.", "ωB97M-V": 13.86, "PBE0-D3(BJ)": 13.78, "r²SCAN-D4": 13.87, "B2GP-PLYP-D3(BJ)": 13.79, "CCSD(T)": 13.75}, {"member": "e⁻ + MnF3 → MnF2⁺ + F + 2 e⁻", "ωB97M-V": 14.28, "PBE0-D3(BJ)": 14.17, "r²SCAN-D4": 14.28, "B2GP-PLYP-D3(BJ)": 14.24, "CCSD(T)": 14.39}, {"member": "e⁻ + ReF3 → ReF2⁺ + F + 2 e⁻", "ωB97M-V": 13.91, "PBE0-D3(BJ)": 13.64, "r²SCAN-D4": 13.86, "B2GP-PLYP-D3(BJ)": 13.83, "CCSD(T)": 13.75}, {"member": "e⁻ + FeF3 → FeF2⁺ + F + 2 e⁻", "ωB97M-V": 14.33, "PBE0-D3(BJ)": 14.19, "r²SCAN-D4": 14.32, "B2GP-PLYP-D3(BJ)": 14.33, "CCSD(T)": 14.47}, {"member": "e⁻ + RuF3 → RuF2⁺ + F + 2 e⁻", "ωB97M-V": 13.48, "PBE0-D3(BJ)": 13.48, "r²SCAN-D4": 13.7, "B2GP-PLYP-D3(BJ)": 13.51, "CCSD(T)": 13.6}, {"member": "e⁻ + OsF3 → OsF2⁺ + F + 2 e⁻", "ωB97M-V": 13.82, "PBE0-D3(BJ)": 13.57, "r²SCAN-D4": 13.9, "B2GP-PLYP-D3(BJ)": 13.68, "CCSD(T)": 13.5}, {"member": "e⁻ + CoF3 → CoF2⁺ + F + 2 e⁻", "ωB97M-V": 14.16, "PBE0-D3(BJ)": 14.02, "r²SCAN-D4": 14.2, "B2GP-PLYP-D3(BJ)": 14.11, "CCSD(T)": 14.28}, {"member": "e⁻ + RhF3 → RhF2⁺ + F + 2 e⁻", "ωB97M-V": 13.18, "PBE0-D3(BJ)": 13.21, "r²SCAN-D4": 13.59, "B2GP-PLYP-D3(BJ)": 13.23, "CCSD(T)": 13.34}, {"member": "e⁻ + IrF3 → IrF2⁺ + F + 2 e⁻", "ωB97M-V": 13.69, "PBE0-D3(BJ)": 13.53, "r²SCAN-D4": 13.74, "B2GP-PLYP-D3(BJ)": 13.6, "CCSD(T)": 13.6}, {"member": "e⁻ + NiF3 → NiF2⁺ + F + 2 e⁻", "note": "In B2GP-PLYP-D3(BJ), NiF3 slid away from the electronic state that it started in.", "ωB97M-V": 14.08, "PBE0-D3(BJ)": 13.91, "r²SCAN-D4": 14.18, "B2GP-PLYP-D3(BJ)": 13.93, "CCSD(T)": 14.04}, {"member": "e⁻ + PdF3 → PdF2⁺ + F + 2 e⁻", "note": "The doublet of PdF2⁺ lies too close to its quartet to be sure of its spin.", "ωB97M-V": 13.4, "PBE0-D3(BJ)": 13.26, "r²SCAN-D4": 13.44, "B2GP-PLYP-D3(BJ)": 13.27, "CCSD(T)": 13.45}, {"member": "e⁻ + PtF3 → PtF2⁺ + F + 2 e⁻", "ωB97M-V": 13.66, "PBE0-D3(BJ)": 13.56, "r²SCAN-D4": 13.82, "B2GP-PLYP-D3(BJ)": 13.62, "CCSD(T)": 13.72}, {"member": "e⁻ + AuF3 → AuF2⁺ + F + 2 e⁻", "ωB97M-V": 13.78, "PBE0-D3(BJ)": 13.6, "r²SCAN-D4": 13.73, "B2GP-PLYP-D3(BJ)": 13.77, "CCSD(T)": 13.97}, {"member": "e⁻ + AlF3 → AlF2⁺ + F + 2 e⁻", "ωB97M-V": 15.22, "PBE0-D3(BJ)": 15.16, "r²SCAN-D4": 15.29, "B2GP-PLYP-D3(BJ)": 15.25, "CCSD(T)": 15.32}, {"member": "e⁻ + GaF3 → GaF2⁺ + F + 2 e⁻", "ωB97M-V": 14.33, "PBE0-D3(BJ)": 14.25, "r²SCAN-D4": 14.42, "B2GP-PLYP-D3(BJ)": 14.37, "CCSD(T)": 14.48}, {"member": "e⁻ + InF3 → InF2⁺ + F + 2 e⁻", "ωB97M-V": 13.34, "PBE0-D3(BJ)": 13.22, "r²SCAN-D4": 13.37, "B2GP-PLYP-D3(BJ)": 13.35, "CCSD(T)": 13.44}, {"member": "e⁻ + CF3 → CF2⁺ + F + 2 e⁻", "ωB97M-V": 14.93, "PBE0-D3(BJ)": 14.99, "r²SCAN-D4": 15.0, "B2GP-PLYP-D3(BJ)": 14.91, "CCSD(T)": 14.96}, {"member": "e⁻ + SiF3 → SiF2⁺ + F + 2 e⁻", "ωB97M-V": 15.06, "PBE0-D3(BJ)": 15.12, "r²SCAN-D4": 15.23, "B2GP-PLYP-D3(BJ)": 15.15, "CCSD(T)": 15.27}, {"member": "e⁻ + GeF3 → GeF2⁺ + F + 2 e⁻", "ωB97M-V": 14.31, "PBE0-D3(BJ)": 14.27, "r²SCAN-D4": 14.42, "B2GP-PLYP-D3(BJ)": 14.36, "CCSD(T)": 14.46}, {"member": "e⁻ + SnF3 → SnF2⁺ + F + 2 e⁻", "ωB97M-V": 13.62, "PBE0-D3(BJ)": 13.51, "r²SCAN-D4": 13.67, "B2GP-PLYP-D3(BJ)": 13.61, "CCSD(T)": 13.72}, {"member": "e⁻ + PbF3 → PbF2⁺ + F + 2 e⁻", "ωB97M-V": 12.88, "PBE0-D3(BJ)": 12.74, "r²SCAN-D4": 12.91, "B2GP-PLYP-D3(BJ)": 12.83, "CCSD(T)": 12.91}, {"member": "e⁻ + PF3 → PF2⁺ + F + 2 e⁻", "ωB97M-V": 14.38, "PBE0-D3(BJ)": 14.45, "r²SCAN-D4": 14.55, "B2GP-PLYP-D3(BJ)": 14.4, "CCSD(T)": 14.46}, {"member": "e⁻ + AsF3 → AsF2⁺ + F + 2 e⁻", "ωB97M-V": 13.98, "PBE0-D3(BJ)": 13.98, "r²SCAN-D4": 14.11, "B2GP-PLYP-D3(BJ)": 13.98, "CCSD(T)": 14.06}, {"member": "e⁻ + SbF3 → SbF2⁺ + F + 2 e⁻", "ωB97M-V": 13.59, "PBE0-D3(BJ)": 13.52, "r²SCAN-D4": 13.68, "B2GP-PLYP-D3(BJ)": 13.56, "CCSD(T)": 13.64}, {"member": "e⁻ + BiF3 → BiF2⁺ + F + 2 e⁻", "ωB97M-V": 13.1, "PBE0-D3(BJ)": 13.04, "r²SCAN-D4": 13.19, "B2GP-PLYP-D3(BJ)": 13.06, "CCSD(T)": 13.08}, {"member": "e⁻ + SF3 → SF2⁺ + F + 2 e⁻", "ωB97M-V": 12.44, "PBE0-D3(BJ)": 12.48, "r²SCAN-D4": 12.65, "B2GP-PLYP-D3(BJ)": 12.36, "CCSD(T)": 12.37}, {"member": "e⁻ + SeF3 → SeF2⁺ + F + 2 e⁻", "ωB97M-V": 12.49, "PBE0-D3(BJ)": 12.52, "r²SCAN-D4": 12.69, "B2GP-PLYP-D3(BJ)": 12.46, "CCSD(T)": 12.46}, {"member": "e⁻ + TeF3 → TeF2⁺ + F + 2 e⁻", "ωB97M-V": 12.46, "PBE0-D3(BJ)": 12.45, "r²SCAN-D4": 12.6, "B2GP-PLYP-D3(BJ)": 12.42, "CCSD(T)": 12.46}, {"member": "e⁻ + ClF3 → ClF2⁺ + F + 2 e⁻", "ωB97M-V": 12.7, "PBE0-D3(BJ)": 12.79, "r²SCAN-D4": 13.03, "B2GP-PLYP-D3(BJ)": 12.72, "CCSD(T)": 12.67}, {"member": "e⁻ + BrF3 → BrF2⁺ + F + 2 e⁻", "ωB97M-V": 12.82, "PBE0-D3(BJ)": 12.89, "r²SCAN-D4": 13.09, "B2GP-PLYP-D3(BJ)": 12.83, "CCSD(T)": 12.81}, {"member": "e⁻ + IF3 → IF2⁺ + F + 2 e⁻", "ωB97M-V": 12.83, "PBE0-D3(BJ)": 12.83, "r²SCAN-D4": 13.01, "B2GP-PLYP-D3(BJ)": 12.8, "CCSD(T)": 12.84}, {"member": "e⁻ + XeF3 → XeF2⁺ + F + 2 e⁻", "ωB97M-V": 12.48, "PBE0-D3(BJ)": 12.48, "r²SCAN-D4": 12.56, "B2GP-PLYP-D3(BJ)": 12.46, "CCSD(T)": 12.39}], "agreement": {"margin": 0.05, "all methods": {"on_each_member's_sign": {"agree": 42, "disagree": 0}, "on_each_pair's_order": {"agree": 757, "disagree": 32, "too_close_to_tell": 72}}, "PBE0-D3(BJ) against ωB97M-V": {"on_each_member's_sign": {"agree": 42, "disagree": 0}, "on_each_pair's_order": {"agree": 791, "disagree": 5, "too_close_to_tell": 65}, "mean_difference": -0.066, "mean_absolute_difference_as_percent_of_the_mean_size": 0.7, "mean_absolute_difference_in_changes_between_members_as_percent_of_their_mean_size": 12.3}, "r²SCAN-D4 against ωB97M-V": {"on_each_member's_sign": {"agree": 42, "disagree": 0}, "on_each_pair's_order": {"agree": 781, "disagree": 13, "too_close_to_tell": 67}, "mean_difference": 0.101, "mean_absolute_difference_as_percent_of_the_mean_size": 0.9, "mean_absolute_difference_in_changes_between_members_as_percent_of_their_mean_size": 16.0}, "B2GP-PLYP-D3(BJ) against ωB97M-V": {"on_each_member's_sign": {"agree": 42, "disagree": 0}, "on_each_pair's_order": {"agree": 800, "disagree": 3, "too_close_to_tell": 58}, "mean_difference": -0.00976, "mean_absolute_difference_as_percent_of_the_mean_size": 0.3, "mean_absolute_difference_in_changes_between_members_as_percent_of_their_mean_size": 7.9}, "CCSD(T) against ωB97M-V": {"on_each_member's_sign": {"agree": 42, "disagree": 0}, "on_each_pair's_order": {"agree": 788, "disagree": 15, "too_close_to_tell": 58}, "mean_difference": 0.051, "mean_absolute_difference_as_percent_of_the_mean_size": 0.7, "mean_absolute_difference_in_changes_between_members_as_percent_of_their_mean_size": 14.4}}}, {"quantity": "the threshold at 0 K of dissociative attachment, with the electron on what remains, in eV", "methods_and_checks": ["A threshold is the least energy that an electron has to bring for the parts at rest, with no barrier or resonance calculated, and a negative one means that the step gives out energy. Single points in PySCF, in a triple-zeta basis with diffuse functions (quadruple zeta for CCSD(T)), on ωB97X-D3(BJ) structures, with a shared spin–orbit shift and, unless the value is vertical, zero-point energy. A member may never have been made. Each ion has the lowest form that any start reached. Other isomers weren't searched for, and may lie lower. Thresholds of attachment aren't checked against measurements."], "members": [{"member": "e⁻ + ScF3 → ScF2⁻ + F", "ωB97M-V": 5.65, "PBE0-D3(BJ)": 5.61, "r²SCAN-D4": 5.88, "B2GP-PLYP-D3(BJ)": 5.66, "CCSD(T)": 5.58}, {"member": "e⁻ + YF3 → YF2⁻ + F", "ωB97M-V": 5.52, "PBE0-D3(BJ)": 5.42, "r²SCAN-D4": 5.66, "B2GP-PLYP-D3(BJ)": 5.46, "CCSD(T)": 5.35}, {"member": "e⁻ + LaF3 → LaF2⁻ + F", "ωB97M-V": 5.83, "PBE0-D3(BJ)": 5.67, "r²SCAN-D4": 5.92, "B2GP-PLYP-D3(BJ)": 5.68, "CCSD(T)": 5.57}, {"member": "e⁻ + LuF3 → LuF2⁻ + F", "ωB97M-V": 5.02, "PBE0-D3(BJ)": 4.94, "r²SCAN-D4": 5.21, "B2GP-PLYP-D3(BJ)": 5.05, "CCSD(T)": 4.95}, {"member": "e⁻ + TiF3 → TiF2⁻ + F", "ωB97M-V": 5.22, "PBE0-D3(BJ)": 5.37, "r²SCAN-D4": 5.62, "B2GP-PLYP-D3(BJ)": 5.32, "CCSD(T)": 5.37}, {"member": "e⁻ + HfF3 → HfF2⁻ + F", "ωB97M-V": 5.78, "PBE0-D3(BJ)": 5.84, "r²SCAN-D4": 6.1, "B2GP-PLYP-D3(BJ)": 5.86, "CCSD(T)": 5.78}, {"member": "e⁻ + NbF3 → NbF2⁻ + F", "note": "The singlet of NbF3 lies too close to its triplet to be sure of its spin.", "ωB97M-V": 4.61, "PBE0-D3(BJ)": 4.76, "r²SCAN-D4": 5.04, "B2GP-PLYP-D3(BJ)": 4.68, "CCSD(T)": 4.55}, {"member": "e⁻ + TaF3 → TaF2⁻ + F", "note": "The methods disagree on the spin of TaF2⁻: the singlet is lower in r²SCAN-D4, by up to 0.10 eV. The relaxed TaF2⁻ is taken as the triplet in every method.", "ωB97M-V": 5.19, "PBE0-D3(BJ)": 5.11, "r²SCAN-D4": 5.4, "B2GP-PLYP-D3(BJ)": 5.22, "CCSD(T)": 5.14}, {"member": "e⁻ + CrF3 → CrF2⁻ + F", "ωB97M-V": 3.04, "PBE0-D3(BJ)": 2.91, "r²SCAN-D4": 3.26, "B2GP-PLYP-D3(BJ)": 2.91, "CCSD(T)": 3.12}, {"member": "e⁻ + MoF3 → MoF2⁻ + F", "note": "The quartet of MoF2⁻ lies too close to its sextet to be sure of its spin.", "ωB97M-V": 4.16, "PBE0-D3(BJ)": 3.94, "r²SCAN-D4": 4.14, "B2GP-PLYP-D3(BJ)": 4.07, "CCSD(T)": 3.99}, {"member": "e⁻ + WF3 → WF2⁻ + F", "note": "The methods disagree on the spin of WF2⁻: the doublet is lower in r²SCAN-D4, by up to 0.04 eV. The relaxed WF2⁻ is taken as the quartet in every method. The doublet of WF3 lies too close to its quartet to be sure of its spin.", "ωB97M-V": 4.16, "PBE0-D3(BJ)": 4.36, "r²SCAN-D4": 4.67, "B2GP-PLYP-D3(BJ)": 4.26, "CCSD(T)": 4.14}, {"member": "e⁻ + MnF3 → MnF2⁻ + F", "note": "In the reference determinant of CCSD(T), MnF2⁻ is a mixture of spins (⟨S²⟩ is 6.52, against 6.00 for a pure quintet), which makes CCSD(T) and B2GP-PLYP-D3(BJ) less sure.", "ωB97M-V": 1.91, "PBE0-D3(BJ)": 2.12, "r²SCAN-D4": 2.62, "B2GP-PLYP-D3(BJ)": 1.99, "CCSD(T)": 2.06}, {"member": "e⁻ + ReF3 → ReF2⁻ + F", "ωB97M-V": 2.73, "PBE0-D3(BJ)": 2.81, "r²SCAN-D4": 3.27, "B2GP-PLYP-D3(BJ)": 2.75, "CCSD(T)": 2.57}, {"member": "e⁻ + FeF3 → FeF2⁻ + F", "note": "ωB97M-V is 0.51 eV from CCSD(T) for this value, so the main value is unsure. In the reference determinant of CCSD(T), FeF2⁻ is a mixture of spins (⟨S²⟩ is 4.22, against 3.75 for a pure quartet), which makes CCSD(T) and B2GP-PLYP-D3(BJ) less sure.", "ωB97M-V": 1.87, "PBE0-D3(BJ)": 2.09, "r²SCAN-D4": 2.41, "B2GP-PLYP-D3(BJ)": 2.14, "CCSD(T)": 2.38}, {"member": "e⁻ + RuF3 → RuF2⁻ + F", "ωB97M-V": 1.18, "PBE0-D3(BJ)": 1.34, "r²SCAN-D4": 1.61, "B2GP-PLYP-D3(BJ)": 1.11, "CCSD(T)": 1.1}, {"member": "e⁻ + OsF3 → OsF2⁻ + F", "ωB97M-V": 1.39, "PBE0-D3(BJ)": 1.46, "r²SCAN-D4": 1.77, "B2GP-PLYP-D3(BJ)": 1.3, "CCSD(T)": 1.24}, {"member": "e⁻ + CoF3 → CoF2⁻ + F", "note": "In the reference determinant of CCSD(T), CoF2⁻ is a mixture of spins (⟨S²⟩ is 2.35, against 2.00 for a pure triplet), which makes CCSD(T) and B2GP-PLYP-D3(BJ) less sure.", "ωB97M-V": 0.96, "PBE0-D3(BJ)": 1.16, "r²SCAN-D4": 1.57, "B2GP-PLYP-D3(BJ)": 1.1, "CCSD(T)": 1.23}, {"member": "e⁻ + RhF3 → RhF2⁻ + F", "ωB97M-V": -0.11, "PBE0-D3(BJ)": 0.1, "r²SCAN-D4": 0.54, "B2GP-PLYP-D3(BJ)": -0.17, "CCSD(T)": -0.15}, {"member": "e⁻ + IrF3 → IrF2⁻ + F", "ωB97M-V": 0.49, "PBE0-D3(BJ)": 0.53, "r²SCAN-D4": 0.83, "B2GP-PLYP-D3(BJ)": 0.32, "CCSD(T)": 0.29}, {"member": "e⁻ + NiF3 → NiF2⁻ + F", "note": "In B2GP-PLYP-D3(BJ), NiF3 slid away from the electronic state that it started in. In the reference determinant of B2GP-PLYP-D3(BJ), NiF2⁻ is a mixture of spins (⟨S²⟩ is 1.19, against 0.75 for a pure doublet), which makes B2GP-PLYP-D3(BJ) less sure.", "ωB97M-V": -0.42, "PBE0-D3(BJ)": -0.2, "r²SCAN-D4": 0.43, "B2GP-PLYP-D3(BJ)": -0.57, "CCSD(T)": -0.46}, {"member": "e⁻ + PdF3 → PdF2⁻ + F", "ωB97M-V": -1.76, "PBE0-D3(BJ)": -1.45, "r²SCAN-D4": -0.72, "B2GP-PLYP-D3(BJ)": -1.72, "CCSD(T)": -1.63}, {"member": "e⁻ + PtF3 → PtF2⁻ + F", "ωB97M-V": -0.88, "PBE0-D3(BJ)": -0.81, "r²SCAN-D4": -0.48, "B2GP-PLYP-D3(BJ)": -1.05, "CCSD(T)": -1.04}, {"member": "e⁻ + AuF3 → AuF2⁻ + F", "ωB97M-V": -2.49, "PBE0-D3(BJ)": -2.38, "r²SCAN-D4": -2.01, "B2GP-PLYP-D3(BJ)": -2.63, "CCSD(T)": -2.58}, {"member": "e⁻ + AlF3 → AlF2⁻ + F", "ωB97M-V": 4.56, "PBE0-D3(BJ)": 4.46, "r²SCAN-D4": 4.71, "B2GP-PLYP-D3(BJ)": 4.7, "CCSD(T)": 4.69}, {"member": "e⁻ + GaF3 → GaF2⁻ + F", "ωB97M-V": 2.14, "PBE0-D3(BJ)": 2.16, "r²SCAN-D4": 2.27, "B2GP-PLYP-D3(BJ)": 2.3, "CCSD(T)": 2.35}, {"member": "e⁻ + InF3 → InF2⁻ + F", "ωB97M-V": 1.19, "PBE0-D3(BJ)": 1.11, "r²SCAN-D4": 1.24, "B2GP-PLYP-D3(BJ)": 1.09, "CCSD(T)": 1.21}, {"member": "e⁻ + CF3 → CF2⁻ + F", "ωB97M-V": 3.38, "PBE0-D3(BJ)": 3.54, "r²SCAN-D4": 3.54, "B2GP-PLYP-D3(BJ)": 3.42, "CCSD(T)": 3.41}, {"member": "e⁻ + SiF3 → SiF2⁻ + F", "ωB97M-V": 4.07, "PBE0-D3(BJ)": 4.05, "r²SCAN-D4": 4.29, "B2GP-PLYP-D3(BJ)": 4.24, "CCSD(T)": 4.25}, {"member": "e⁻ + GeF3 → GeF2⁻ + F", "ωB97M-V": 2.06, "PBE0-D3(BJ)": 2.02, "r²SCAN-D4": 2.19, "B2GP-PLYP-D3(BJ)": 2.13, "CCSD(T)": 2.16}, {"member": "e⁻ + SnF3 → SnF2⁻ + F", "ωB97M-V": 1.5, "PBE0-D3(BJ)": 1.44, "r²SCAN-D4": 1.63, "B2GP-PLYP-D3(BJ)": 1.43, "CCSD(T)": 1.51}, {"member": "e⁻ + PbF3 → PbF2⁻ + F", "ωB97M-V": 0.17, "PBE0-D3(BJ)": 0.18, "r²SCAN-D4": 0.4, "B2GP-PLYP-D3(BJ)": 0.03, "CCSD(T)": 0.08}, {"member": "e⁻ + PF3 → PF2⁻ + F", "ωB97M-V": 4.89, "PBE0-D3(BJ)": 4.79, "r²SCAN-D4": 4.93, "B2GP-PLYP-D3(BJ)": 4.88, "CCSD(T)": 4.91}, {"member": "e⁻ + AsF3 → AsF2⁻ + F", "ωB97M-V": 3.8, "PBE0-D3(BJ)": 3.76, "r²SCAN-D4": 3.94, "B2GP-PLYP-D3(BJ)": 3.85, "CCSD(T)": 3.89}, {"member": "e⁻ + SbF3 → SbF2⁻ + F", "ωB97M-V": 3.52, "PBE0-D3(BJ)": 3.48, "r²SCAN-D4": 3.7, "B2GP-PLYP-D3(BJ)": 3.6, "CCSD(T)": 3.65}, {"member": "e⁻ + BiF3 → BiF2⁻ + F", "note": "The methods disagree on the spin of BiF2⁻: the singlet is lower in ωB97M-V, by up to 0.04 eV. The relaxed BiF2⁻ is taken as the triplet in every method.", "ωB97M-V": 2.61, "PBE0-D3(BJ)": 2.52, "r²SCAN-D4": 2.69, "B2GP-PLYP-D3(BJ)": 2.62, "CCSD(T)": 2.72}, {"member": "e⁻ + SF3 → SF2⁻ + F", "ωB97M-V": 1.02, "PBE0-D3(BJ)": 1.02, "r²SCAN-D4": 1.17, "B2GP-PLYP-D3(BJ)": 0.84, "CCSD(T)": 0.87}, {"member": "e⁻ + SeF3 → SeF2⁻ + F", "ωB97M-V": 0.57, "PBE0-D3(BJ)": 0.6, "r²SCAN-D4": 0.78, "B2GP-PLYP-D3(BJ)": 0.5, "CCSD(T)": 0.57}, {"member": "e⁻ + TeF3 → TeF2⁻ + F", "ωB97M-V": 0.95, "PBE0-D3(BJ)": 0.95, "r²SCAN-D4": 1.16, "B2GP-PLYP-D3(BJ)": 0.95, "CCSD(T)": 1.06}, {"member": "e⁻ + ClF3 → ClF2⁻ + F", "ωB97M-V": -2.63, "PBE0-D3(BJ)": -2.6, "r²SCAN-D4": -2.47, "B2GP-PLYP-D3(BJ)": -2.89, "CCSD(T)": -2.79}, {"member": "e⁻ + BrF3 → BrF2⁻ + F", "ωB97M-V": -2.17, "PBE0-D3(BJ)": -2.13, "r²SCAN-D4": -1.98, "B2GP-PLYP-D3(BJ)": -2.32, "CCSD(T)": -2.2}, {"member": "e⁻ + IF3 → IF2⁻ + F", "ωB97M-V": -1.06, "PBE0-D3(BJ)": -1.05, "r²SCAN-D4": -0.87, "B2GP-PLYP-D3(BJ)": -1.13, "CCSD(T)": -0.94}, {"member": "e⁻ + XeF3 → XeF2⁻ + F", "ωB97M-V": -2.46, "PBE0-D3(BJ)": -2.4, "r²SCAN-D4": -2.29, "B2GP-PLYP-D3(BJ)": -2.66, "CCSD(T)": -2.27}], "agreement": {"margin": 0.05, "all methods": {"on_each_member's_sign": {"agree": 39, "disagree": 2, "too_close_to_tell": 1}, "on_each_pair's_order": {"agree": 824, "disagree": 21, "too_close_to_tell": 16}}, "PBE0-D3(BJ) against ωB97M-V": {"on_each_member's_sign": {"agree": 41, "disagree": 1}, "on_each_pair's_order": {"agree": 843, "disagree": 5, "too_close_to_tell": 13}, "mean_difference": 0.0343, "mean_absolute_difference_as_percent_of_the_mean_size": 3.6, "mean_absolute_difference_in_changes_between_members_as_percent_of_their_mean_size": 4.8}, "r²SCAN-D4 against ωB97M-V": {"on_each_member's_sign": {"agree": 40, "disagree": 2}, "on_each_pair's_order": {"agree": 832, "disagree": 11, "too_close_to_tell": 18}, "mean_difference": 0.3, "mean_absolute_difference_as_percent_of_the_mean_size": 11.0, "mean_absolute_difference_in_changes_between_members_as_percent_of_their_mean_size": 8.3}, "B2GP-PLYP-D3(BJ) against ωB97M-V": {"on_each_member's_sign": {"agree": 41, "disagree": 0, "too_close_to_tell": 1}, "on_each_pair's_order": {"agree": 845, "disagree": 3, "too_close_to_tell": 13}, "mean_difference": -0.02, "mean_absolute_difference_as_percent_of_the_mean_size": 3.7, "mean_absolute_difference_in_changes_between_members_as_percent_of_their_mean_size": 4.7}, "CCSD(T) against ωB97M-V": {"on_each_member's_sign": {"agree": 42, "disagree": 0}, "on_each_pair's_order": {"agree": 837, "disagree": 8, "too_close_to_tell": 16}, "mean_difference": 0.0124, "mean_absolute_difference_as_percent_of_the_mean_size": 4.3, "mean_absolute_difference_in_changes_between_members_as_percent_of_their_mean_size": 5.7}}}]}